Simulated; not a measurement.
{"formula": "Sr2Zn2Sn", "space_group": "C2/m", "property": "plasma frequency and Fermi velocity", "method": {"name": "r²SCAN", "program": "The DFT code and BoltzTraP2 26.3.1", "known_error": "In our tests on 28 metals, its plasma frequencies missed the measured ones by 13% in the median and were mostly too high, most of all in the magnets Fe and FeSn, at 1.7 and 2.6 times the measured."}, "notes": ["BoltzTraP2 interpolated the bands from 1639 irreducible k-points. The sums over the Fermi surface are at 300 K, without spin–orbit coupling. The plasma frequency is Drude's, unscreened. All electrons are taken to have one mean free path λ, which isn't calculated. Correlations that make electrons heavier are left out."], "values": {"plasma_frequency_eV": 2.37, "rms_fermi_velocity_1e5_m_per_s": 4.35, "resistivity_times_mean_free_path_1e-16_ohm_m2": 39.3, "lowest_plasma_frequency_eV": 1.63, "highest_plasma_frequency_eV": 3.13, "resistivity_times_mean_free_path_along_best_axis_1e-16_ohm_m2": 22.8, "resistivity_times_mean_free_path_along_worst_axis_1e-16_ohm_m2": 82.5}, "structure": {"cell": {"a": 11.445, "b": 4.747, "c": 11.766, "beta": 117.27}, "sites": [["Sr", "4i", 0.0235, 0, 0.3426], ["Sr", "4i", 0.1983, 0, 0.1101], ["Zn", "4i", 0.3677, 0, 0.4482], ["Zn", "4i", 0.4952, 0, 0.1073], ["Sn", "4i", 0.2738, 0, 0.6616]], "relaxed_in": "r²SCAN", "starting_structure": "a calculated one from the Alexandria database"}, "ground_state": {"method": "r²SCAN", "program": "dft", "energy_above_hull_meV_per_atom": 96, "magnetic_order": "none"}, "notes_on_the_results": {"notes": ["The plasma frequency is 3.13 eV along b, 2.11 at 19° from the normal to the ab plane and 1.63 at 19° from a, with a root mean square of 2.37. On their own k-mesh, these sums have 0.32 states per eV and atom at the Fermi level.", "The resistivity times λ is 22.8 × 10⁻¹⁶ Ω m² along b, 49.0 at 19° from the normal to the ab plane and 82.5 at 19° from a, with a harmonic mean of 39.3."]}, "run_times": {"this_property": ["r²SCAN single point with band energies, 7 runs (10 atoms, 196 k-points): from 19 s (bands at 82 k-points) to 66 s (bands at 1,639 k-points) on 16 vCPUs (AMD EPYC), summing to 3.4 min.", "BoltzTraP2, band interpolation and Boltzmann transport, 4 runs (10 atoms, 5 bands): from 3 s (82 irreducible k-points) to 19 s (1,639 irreducible k-points) on 4 vCPUs (AMD EPYC), summing to 34 s.", "Together these used 57 vCPU-minutes."]}}